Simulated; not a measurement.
{"property": "capture of carriers at a defect's level", "host": "bixbyite In₂O₃", "formula": "In2O3", "space_group": "Ia-3", "defect": "Li on a site of In", "symbol": "Li_In", "level": "(+1/0)", "lies_on": "site 2 of In's 2 kinds (6 O at a mean 2.19 Å in the crystal)", "series": ["Capture at the levels of Li_In in bixbyite In₂O₃", "Capture at the (+1/0) level of Li_In in bixbyite In₂O₃, alone and with a neighbouring defect", "Capture at the (+1/0) level of defects on a site of In in bixbyite In₂O₃", "Capture at the (+1/0) level of Li on a cation's site, in several hosts"], "method": "Every value is calculated by DFT, and not measured, in our plane-wave PAW DFT code. Each is under its method's name: the screened hybrid HSE06; DD-r²SCAN, which is r²SCAN with a share of 1/ε∞ = 0.232 of unscreened exact exchange; the middle-range hybrid HISS; or plain r²SCAN, whose gap is too narrow. The cell has 160 sites, on r²SCAN's lattice, with one mean-value k-point and smooth cutoffs centred on 510 eV (HSE06 and HISS) and 540 eV (DD-r²SCAN and r²SCAN). Each charge's start came from a search of many sites, shapes and spins in r²SCAN and HSE06. HSE06 relaxed those starts. To find two states that a downhill path joins, one charge's structure is then given the other charge and relaxed. Each method relaxed both states at those spins, and followed each along the line through the minima, with closed shells kept unpolarised. Lower electronic states were searched for at both minima's structures, and not at the other points. The points take a looser SCF tolerance than the default, which moved a test's energy by under 0.2 meV. Where the carrier leaves its orbital on the defect, the difference of the two curves is extended as a straight line. Levels have Kumagai and Oba's correction (Phys. Rev. B 89, 195205), and count from that method's own band edges. The ions beyond the cell are added, as a second vibration that a point charge displaces, to the relaxation energies, Huang–Rhys factors, light, barriers and cross-sections. Cross-sections follow Alkauskas, Yan and Van de Walle (Phys. Rev. B 90, 075202), on each method's anharmonic curves. All take HSE06's electron–phonon coupling with the bands within 26 meV of the edge, uncorrected for the cell's charge, and a point charge's Sommerfeld factor at HSE06's harmonic mean mass. That analysis is by our own code. There is no spin–orbit coupling, dispersion term, vibrational entropy or narrowing of the gap by vibrations.", "lab_check": {"result": "This kind missed most of the marks that were set before it was compared with measurements. Only its levels passed. The figures are HSE06's, mostly for Si, Ge and GaN, and no gate oxide or silicon nitride was checked.", "levels": "Passed in HSE06 and DD-r²SCAN, and missed in the other two. 55 of 57 were found, and missed by 0.13 eV on average (10% of the gap), and by up to 0.67. DD-r²SCAN's missed by 0.13, HISS's by 0.18 and r²SCAN's by 0.28. Differences within a host missed by 0.14 eV, which is 90% of their mean size, though those over 0.2 eV had the right sign in 93% of pairs. The only three in oxides (Ga₂O₃ and ZnO) were all about 0.4 eV too shallow (34 to 71% of their depth). HSE06's gaps of GaN and AlN are 8% too narrow, and the other hybrids' 5 to 16% too wide. Oxides' gaps may be further off.", "relaxation_energies": "Missed. 20 were too large by 0.17 eV on average (53% of the measured mean), as an offset and not a factor, and the other hybrids' were larger still. In GaN about 0.07 eV of that comes from how the measured ones are defined. Changes within a host were good to 28%, and those over 0.1 eV had the right sign in 96% of pairs. Ten phonon energies were 37% too low, largely as they leave out the ions beyond the cell.", "light": "Missed. All 16 energies were too low, by 0.45 eV on average (17%; DD-r²SCAN's missed by 12% and HISS's by 11%) and by up to 1.3 in ZnO, though changes over 0.2 eV within a host all had the right sign. Ten widths in GaN were within 11% on average, but their order was unreliable.", "cross_sections": "Missed badly. 30 of 44 got a value. The 16 that release under three times their relaxation energy were off by a median factor of 10, and by up to 10⁵. The other 14 were off by a median factor of about 6,000, and by up to 10¹⁰ or more, nearly all too low, as were all 7 at attractive centres.", "barriers": "Missed. The cross-sections' own had a value for only 11, which missed by 0.02 eV on average, or as much as their size. Of the 16 classical barriers on the curves, 8 were under 0.1 eV, and the rest were 0.12 to 2.3 eV. So a high barrier or a small cross-section here doesn't show that the real capture is slow."}, "known_error": "A random sample, of 69 levels of 25 defects, was repeated in HSE06 in a cell about twice as large, at one k-point. In gaps over 2 eV the levels moved by 0.3% of the gap on average, the relaxation energies by 1.5% of their mean and the barriers by 5% of theirs. In narrower gaps those were 1.3%, 7% and 27%, the last mostly in a few cases. Cross-sections typically moved under twofold, but at worst by over 10⁵ (in Ge). By the later, fuller set of those repeats, about one in nine distances between the minima, and one in seven Huang–Rhys factors, moved by 10% or more. Searching 26 crossings in all coordinates changed their barriers by about 20% of their mean, and lowered 5 by over 0.1 eV. In a small cell, VASP's HSE06 repeated 172 sums of the two relaxation energies to 0.3% of their mean in the wider gaps, and to 0.5% in the narrower. In one more it ended in another electronic state, and was 55% higher. A barrier that rests on an extended curve is rough. Searching 47 defects again, with three times the random moves, found a state that was over 0.1 eV lower at 5 of their 154 stable charges (3%), all in oxides.", "definitions": "Q is the mass-weighted distance along the straight line from the higher charge's minimum (x = 0) to the lower's (x = 1). A charge's relaxation energy is its energy at the other's structure above its own minimum. Its phonon energy is from the cell's curvature along Q about that minimum, and its Huang–Rhys factor counts the phonons in its relaxation. A barrier on the curves is the least classical energy at which the two states meet, with the carrier at its band's edge. Tunnelling or a crossing off the line can make a real activation energy far lower, and a repulsive centre's field adds to it. Marcus's is (released − λ)²/4λ, for the mean relaxation energy λ, where the two are within twofold. A capture is inverted if it releases more than the final charge's relaxation energy. Light's energies are vertical ones, between the level and that band's edge. They're given where they lie in the gap and both charges keep the carrier on the defect, and don't show that it glows. A width is at half height, for a Gaussian. It takes one vibration along the line for all those in the cell, and so is narrower than they would give wherever soft and stiff ones both take part. A cross-section is for direct capture by many phonons alone, into one final structure, and is the coefficient over √(3kT/m), with the density-of-states mass. It leaves out capture through excited or hydrogen-like states, other vibrations, Auger capture and light, so a real one can be far larger. The carrier is taken to be in its band, though many oxides trap holes by themselves. A host's atom between the sites, with an empty site beside it, has sometimes just swung aside by about 1 Å, with its bonds whole. A small v is a vacancy.", "notes_with_values_in_HSE06_unless_they_name_another_method": ["In this host HSE06 traps a hole with no defect, about 0.12 eV from its band's edge. So a defect binds one only by as much as its level is deeper than that.", "Some of these results are doubtful; see the notes after them."], "band_gap_eV": {"HSE06": 2.6, "DD-r²SCAN": 3.52, "HISS": 3.55, "r²SCAN": 1.67}, "level_above_valence_band_eV": {"HSE06": 0.59, "DD-r²SCAN": 1.16, "HISS": 1.13, "r²SCAN": 0.54}, "distance_between_the_minima_u½Å": {"HSE06": 3.09, "DD-r²SCAN": 3.28, "HISS": 3.36, "r²SCAN": 3.01}, "longest_move_of_an_atom_Å": {"HSE06": 0.35, "DD-r²SCAN": 0.36, "HISS": 0.37, "r²SCAN": 0.23}, "part_of_each_relaxation_energy_from_ions_beyond_the_cell_eV": 0.22, "states": [{"charge": 1, "net_spin_μB": 1, "structure_in_HSE06": "One Li lies 0.36 Å from a 6-fold site of In, with 5 O at 1.96 to 2.12 Å. Of the host's other atoms, these have drawn together: O–O from 2.96 to 1.47 Å. Of the host's other atoms, these have drawn apart: In–O from 2.23 to 3.07 Å and In–O from 2.23 to 3.04 Å.", "relaxation_is_a_rough_one_from_an_extended_curve_in": "r²SCAN", "relaxation_energy_eV": {"HSE06": 0.57, "DD-r²SCAN": 0.81, "HISS": 0.9, "r²SCAN": 0.81}, "phonon_energy_meV": {"HSE06": 28, "DD-r²SCAN": 29, "HISS": 30, "r²SCAN": 30}, "Huang_Rhys_factor": {"HSE06": 16.0, "DD-r²SCAN": 24.0, "HISS": 26.0, "r²SCAN": 23.0}}, {"charge": 0, "net_spin_μB": 0, "structure_in_HSE06": "One Li lies on a 6-fold site of In, with 6 O at 2.10 to 2.26 Å. Of the host's other atoms, these have drawn together: O–O from 2.96 to 1.47 Å. Of the host's other atoms, these have drawn apart: In–O from 2.23 to 3.07 Å and In–O from 2.23 to 3.07 Å.", "relaxation_energy_eV": {"HSE06": 1.13, "DD-r²SCAN": 1.23, "HISS": 1.32, "r²SCAN": 1.28}, "phonon_energy_meV": {"HSE06": 29, "DD-r²SCAN": 29, "HISS": 30, "r²SCAN": 31}, "Huang_Rhys_factor": {"HSE06": 34.0, "DD-r²SCAN": 38.0, "HISS": 40.0, "r²SCAN": 37.0}}], "electron_capture": {"reaction": "Li_In(+1) + e⁻ → Li_In(0)", "centre": "attractive", "energy_released_eV": {"HSE06": 2.01, "DD-r²SCAN": 2.36, "HISS": 2.42, "r²SCAN": 1.13}, "barrier_on_the_curves_eV": {"r²SCAN": 0.0}, "Marcus's_barrier_eV": {"HSE06": 0.4, "DD-r²SCAN": 0.44, "HISS": 0.38, "r²SCAN": 0.0}, "emitted_light_eV": {"HSE06": 0.88, "DD-r²SCAN": 1.13, "HISS": 1.1}, "its_width_at_0_K_eV": {"HSE06": 0.47, "DD-r²SCAN": 0.48, "HISS": 0.5}, "absorbed_light_that_frees_the_carrier_eV": {"HSE06": 2.58, "DD-r²SCAN": 3.17, "HISS": 3.32}, "doubts_on_the_cross_section": "An attractive centre often captures much faster through its hydrogen-like states.", "direct_multiphonon_cross_section_at_300_K_cm²": {"HSE06": 4.9e-17, "DD-r²SCAN": 3.6e-18, "HISS": 6.7e-18}, "its_range_among_the_hybrids_in_decades": 1.1, "in_HSE06": {"coupling_eV_per_u½Å": 0.033, "coupling_taken_at": "Li_In(+1)", "Sommerfeld_factor_at_300_K": 7.3, "coefficient_at_300_K_cm³_per_s": 1.2e-09, "cross_section_cm²": {"150 K": 1.6e-17, "450 K": 1.2e-16}, "its_activation_energy_near_300_K_eV": 0.05}}, "hole_capture": {"reaction": "Li_In(0) + h⁺ → Li_In(+1)", "centre": "neutral", "energy_released_eV": {"HSE06": 0.59, "DD-r²SCAN": 1.16, "HISS": 1.13, "r²SCAN": 0.54}, "barrier_rests_on_an_extended_curve_in": "HSE06, DD-r²SCAN, HISS and r²SCAN", "barrier_on_the_curves_eV": {"HSE06": 0.04, "DD-r²SCAN": 0.0, "HISS": 0.01, "r²SCAN": 0.03}, "Marcus's_barrier_eV": {"HSE06": 0.02, "DD-r²SCAN": 0.0, "HISS": 0.0, "r²SCAN": 0.06}, "emitted_light_eV": {"DD-r²SCAN": 0.35, "HISS": 0.22}, "absorbed_light_that_frees_the_carrier_eV": {"HSE06": 1.72, "DD-r²SCAN": 2.39, "HISS": 2.45}, "doubts_on_the_cross_section": "A value over 8.5e-15 cm² passes what s-wave scattering allows at 300 K, so it only shows that the capture is very fast.", "direct_multiphonon_cross_section_at_300_K_cm²": {"HSE06": 3.4e-15, "DD-r²SCAN": 2e-14, "HISS": 1.3e-14}, "its_range_among_the_hybrids_in_decades": 0.8, "in_HSE06": {"coupling_eV_per_u½Å": 0.017, "coupling_taken_at": "Li_In(+1)", "Sommerfeld_factor_at_300_K": 1.0, "coefficient_at_300_K_cm³_per_s": 1.8e-08, "cross_section_cm²": {"150 K": 3.3e-15, "450 K": 3.4e-15}, "its_activation_energy_near_300_K_eV": 0.0}}, "agreement_between_methods": {"the_level_lies": {"in the gap's lower half": "HSE06, DD-r²SCAN, HISS and r²SCAN"}, "the_lower_barrier_on_the_curves_is": {"the hole's": "HSE06, DD-r²SCAN and HISS", "neither, within 0.05 eV or both too high": "r²SCAN"}, "the_electron's_capture_is": {"inverted": "HSE06, DD-r²SCAN and HISS", "not inverted": "r²SCAN"}, "the_hole's_capture_is": {"inverted": "HSE06, DD-r²SCAN and HISS", "not inverted": "r²SCAN"}, "range_of_λ_among_the_hybrids_as_percent_of_its_mean": 26}, "atoms_in_HSE06": {"orbital_that_takes_the_carrier": "By Löwdin's projections at x = 0.5 and one k-point, which can make like atoms differ, it has 65% on O6 (mostly p), 7% on O7 (mostly p) and 7% on O5 (mostly p), and 3% on the half of the atoms that is furthest from the defect.", "bonds_and_near_distances_that_change_most_Å_from_+1_to_0": ["O6–Li1 2.768 → 2.264", "O1–Li1 1.963 → 2.264", "O6–In1 2.290 → 2.140", "O6–In3 2.171 → 2.079", "In2–O8 2.127 → 2.209", "O9–In3 2.160 → 2.240"], "columns": "atom | place at x = 0, in Å from the defect's middle | move to x = 1, in Å | moments at x = 0 and 1, in μB | Bader charges likewise", "nearest_atoms": ["Li1 | 0.00 0.00 0.00 | -0.06 -0.22 -0.26 | 0.01 0.00 | 0.90 0.91", "O1 | -0.72 1.19 1.39 | -0.01 0.00 0.00 | 0.00 0.00 | -1.33 -1.32", "O2 | 1.90 -0.71 0.30 | 0.00 0.00 -0.02 | 0.00 0.00 | -0.76 -0.75", "O3 | 1.89 0.27 -0.80 | 0.02 0.01 -0.01 | 0.00 0.00 | -0.75 -0.75", "O4 | -1.00 -1.62 0.90 | -0.03 -0.03 0.07 | 0.01 0.00 | -1.32 -1.33", "O5 | -1.02 1.14 -1.47 | -0.02 0.08 -0.02 | 0.04 0.00 | -1.31 -1.33", "O6 | -0.78 -1.65 -2.08 | 0.05 0.03 0.17 | 0.83 0.00 | -0.78 -1.32", "In1 | -2.08 -2.73 -0.54 | 0.06 0.02 -0.06 | 0.01 0.00 | 1.97 1.97", "In2 | -2.16 -0.12 -2.80 | 0.11 -0.10 0.03 | 0.01 0.00 | 1.98 1.97", "In3 | 0.54 -3.20 -2.85 | -0.10 0.10 0.05 | 0.01 0.00 | 1.98 1.97", "O7 | -0.71 -4.26 -1.38 | -0.01 -0.09 0.00 | 0.03 0.00 | -1.30 -1.31", "O8 | -3.54 1.15 -3.81 | 0.05 -0.03 0.04 | 0.00 0.00 | -1.31 -1.31", "O9 | 1.70 -4.36 -4.26 | -0.04 0.04 0.03 | 0.00 0.00 | -1.31 -1.31"]}, "curves_in_HSE06": {"columns": "x | Q in u½Å | the cell's energy in eV above its own minimum, of Li_In(+1) | of Li_In(0). Brackets mark a point that the curve leaves out, as one charge's electrons are changing their state there or before it, and a dash one that wasn't obtained.", "points": ["-1.59 | -4.91 | 2.621 | 5.869", "-1.19 | -3.68 | 1.416 | 4.232", "-0.80 | -2.48 | 0.614 | 2.875", "-0.42 | -1.29 | 0.160 | 1.797", "0.00 | 0.00 | 0.000 | 0.908", "0.25 | 0.77 | 0.052 | 0.518", "0.50 | 1.54 | 0.190 | 0.234", "0.75 | 2.32 | (0.327) | 0.060", "1.00 | 3.09 | (0.346) | 0.000", "1.39 | 4.28 | (0.519) | 0.152", "1.76 | 5.43 | (0.999) | 0.627", "2.10 | 6.49 | (1.816) | 1.446", "2.42 | 7.48 | (3.036) | 2.674"]}, "host_crystal": {"primitive_cell_Å": ["5.0785 5.0785 5.0785", "5.0785 -5.0785 -5.0785", "-5.0785 5.0785 -5.0785"], "supercell_matrix": [[-1, 1, 0], [-1, -1, -2], [-1, -2, -1]], "nearest_image_Å": 14.4, "means_over_directions_in_r²SCAN": {"optical_permittivity": 4.31, "static_permittivity": 10.5, "mean_longitudinal_optical_phonon_meV": 70}, "masses_of_one_band_and_valley_in_HSE06": {"electron": {"density_of_states": 0.22, "harmonic_mean": 0.22}, "hole": {"density_of_states": 5.0, "harmonic_mean": 4.4}}}, "notes_on_the_results": {"notes_with_values_in_HSE06_unless_they_name_another_method": ["The search for starts, in HSE06 or r²SCAN, met a state well under its own lowest Li_In(+1), at this charge or another, in which the host had rearranged further or another defect had formed. That state wasn't taken as a start.", "In HSE06, DD-r²SCAN and HISS the carrier changes its orbital on the defect between the minima. The curves keep to one orbital, so barriers beyond that change are less sure.", "In r²SCAN an atom ended over 0.25 Å from its start, so the values are for another structure than HSE06's."]}, "run_times": ["HSE06 relaxation and search for lower electronic states in our DFT code, 3 runs (160 atoms): 23 to 41 s each on one H100.", "HSE06 in our DFT code: both charges' relaxations, the points of both curves, and the searches for lower electronic states (160 atoms): 253 s on one H100.", "HSE06 relaxation of the perfect supercell, and band edges in the primitive cell, in our DFT code (160 atoms): 18 s on one H200.", "HSE06 electron–phonon couplings with the band edges in our DFT code (160 atoms): 253 s on one H100.", "DD-r²SCAN in our DFT code: both charges' relaxations, the points of both curves, and the searches for lower electronic states (160 atoms): 331 s on one H100.", "DD-r²SCAN relaxation of the perfect supercell, and band edges in the primitive cell, in our DFT code (160 atoms): 17 s on one H100.", "HISS in our DFT code: both charges' relaxations, the points of both curves, and the searches for lower electronic states (160 atoms): 310 s on one H100.", "HISS relaxation of the perfect supercell, and band edges in the primitive cell, in our DFT code (160 atoms): 38 s on one H200.", "r²SCAN in our DFT code: both charges' relaxations, the points of both curves, and the searches for lower electronic states (160 atoms): 2,530 s on 32 vCPUs (Intel Xeon).", "r²SCAN relaxation of the perfect supercell, and band edges in the primitive cell, in our DFT code (160 atoms): 28 s on 32 vCPUs (AMD EPYC)."]}